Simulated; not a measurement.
{"formula": "NaRaIrH6", "space_group": "F-43m", "property": "spin–orbit splittings at the band edges", "method": {"name": "r²SCAN with spin–orbit coupling", "program": "dft", "known_error": "In our tests on 11 semiconductors with no atom heavier than tellurium, r²SCAN's split-off energies were typically 5% under the measured ones (in Carrier and Wei, arXiv:cond-mat/0403409), while its gaps are usually too narrow, and its spin splittings have had only one test against measurement (Sakano et al., arXiv:1205.3005)."}, "notes": ["The bands, and so the gap, were made self-consistent with spin–orbit coupling, with no atom moved.", "Coordinates of k are in the reciprocal axes of the conventional cell.", "The remaining notes are on the crystal's structure and ground state.", "Nearly all the compounds of Ra from which the hull is built are copies of like elements' compounds, so a missing competing phase is likelier than usual.", "The gap in r²SCAN is typically 20 to 30% too narrow, by our tests.", "With spin–orbit coupling a gap in r²SCAN is usually too narrow, so it needn't be nearer the real one than the gap without."], "values": {"r²SCAN_gap_without_the_coupling_eV": 3.55, "r²SCAN_gap_with_the_coupling_eV": 3.27, "valence_top_at": "near k = (0.83, 0.56, 0)", "conduction_bottom_at": "near k = (1, 0.02, 0)", "valence_split_off_energy_eV": 0.45, "valence_spin_splitting_meV": 44, "conduction_spin_splitting_meV": 4, "conduction_spin_splitting_coefficient_α_eV_Å": 0.13}, "structure": {"cell": {"a": 7.977}, "sites": [["Na", "4a", 0, 0, 0], ["Ra", "4b", 0.5, 0.5, 0.5], ["Ir", "4c", 0.25, 0.25, 0.25], ["H", "24g", 0.0401, 0.25, 0.25]], "relaxed_in": "r²SCAN", "starting_structure": "a calculated one, made by putting other elements into a structure from the Materials Project or the Crystallography Open Database, with its cell estimated from like compounds, by learned potentials and a fit to DFT's volumes"}, "ground_state": {"method": "r²SCAN", "program": "dft", "energy_above_hull_meV_per_atom": 0, "magnetic_order": "none"}, "notes_on_the_results": {"notes": ["Without the coupling, the valence edge at Γ is a threefold level. With it, the edge there is twofold, counting spins, and a fourfold level lies 450 meV lower, which is the split-off energy. The coupling has the reverse of its sign in p orbitals, so papers often give this energy a minus sign.", "Without the coupling, the conduction edge isn't a threefold level that lies clear of the other bands, so it gets no split-off energy.", "Spins at the valence edge: the band's two branches lie 44 meV apart. The edge is a valley away from the k-points at which time reversal makes them meet, so it has no linear coefficient.", "Spins at the conduction edge: the band's two branches lie 4.4 meV apart. The edge lies 0.016 Å⁻¹ from X, where time reversal makes them meet, and under 1 meV lower than the band there. Near X they part by 2αk, with a linear coefficient α of 0.13 eV Å across [1 0 0] and next to nothing along it. The spins turn the opposite way to k as k goes round the point, in Dresselhaus's pattern. Their component along any one axis makes up at most 50% of their squared length, with each direction of k weighted by its splitting squared. The points that are equivalent to it, or nearly, have other axes, and over them all the share is 33%. Rashba's pattern makes up 0% of the spins' squared length, with the same weights."]}, "run_times": {"this_property": ["r²SCAN+SOC single point with band energies (9 atoms, 4×4×4 k-mesh, with a search for the band edges over many further k-points): 25 s on 16 vCPUs (Intel Xeon)."]}}